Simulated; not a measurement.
{"step": "TaCp(CO)4* + H* → Ta(CO)4* + CpH*", "abbreviations": {"CpH": "cyclopentadiene, C5H6", "Cp": "cyclopentadienyl, C5H5"}, "face": "ε-TaN(10-11)", "about": "Part of a network of reactions for the thermal atomic layer deposition of TaN on itself. The slab was cut from the crystal at rev-vdW-DF2's lattice (a = 5.210, c = 2.913 Å), and is 9.2 Å thick, with its lowest 58% of atoms held and N outermost. In rev-vdW-DF2 it had the lowest surface energy of 12 endings with the film's own formula, of 4 low-index faces that aren't polar, each in its smallest cell. In rev-vdW-DF2's tests of this slab with Cl, CO and an adatom, a finer k-mesh than the energies' moved an energy of adsorption by up to 0.02 eV (0.7%), a wider cell (where the site was the same) by 0.006 eV (0.3%), and more held layers by 0.03 eV (1.1%), where the percentages are of those energies' mean size. Vibrations are taken on a rigid slab, so by the reduced mass the stretch of a bond to one of its N, other than H's, can be a quarter or more too low. The film is taken to be this form of the crystal, though it may grow in another, or be amorphous.", "method": "Plane-wave PAW DFT in our DFT code. rev-vdW-DF2 made the structures and vibrations, from starts that learned potentials proposed, and r²SCAN+rVV10, optB88-vdW and RPBE are single points on those structures. optB88-vdW is close kin to rev-vdW-DF2, so their agreement shows little, and RPBE has no dispersion, so it binds large fragments too weakly. A star marks what is adsorbed. Each fragment is alone in its cell on a clean face, where a film that grows is crowded and rough. Energies are electronic, with no zero-point energy unless they say so. The slab is Ta84N84, with its lowest 98 atoms held, in a cell of 1.96 nm² by 27.5 Å, with a dipole correction. Its k-mesh is 2×2 shifted for structures and 2×2 shifted for energies, which are extrapolated from a Gaussian smearing of 0.2 eV. Each energy had a search for lower electronic states. rev-vdW-DF2's also tested for a magnet, and the other methods have spin only where it found one. Wavenumbers are with the slab held still, so by the reduced mass the stretch of a bond to one of its atoms is too low, by up to about half where that atom is much the lighter. Reactants and products are each at their lowest found, and apart, from runs that aren't among those timed here. For a metal complex that any cycle doses, a whole silane, H2, O2, O3 and N2O, that is only among the forms in which it lands from the gas. Atoms count as bonded within 1.22 times the sum of their covalent radii plus 0.1 Å, and hollows of different stacking aren't told apart.", "search": "The learned potential PET-MAD began 64 scans, and refined the lowest. Another learned potential climbed from 32 copies of the lowest tops. DFT tried 2 of the lowest paths, and a lower one may exist. Moves between sites and conformers are taken to be faster than the step. One calculator jumped between all these structures, which is the likely cause of any warning on its trajectory's energy.", "known_errors": ["Against 15 barriers of small molecules on Ru, Rh, Ir and NiAl, derived from measurements (three are those of functionals that match molecular beams, one of them RPBE), the mean absolute error was 0.41 eV (46% of the mean size) in rev-vdW-DF2, 0.50 (55%) in r²SCAN+rVV10, 0.35 (39%) in optB88-vdW and 0.16 (18%) in RPBE. On average rev-vdW-DF2 put the 7 from the gas 0.56 eV (77%) too low, the 5 splittings on the surface 0.29 eV (31%) too low and the 3 recombinations 0.28 eV (22%) too high. In rev-vdW-DF2, 29 differences between them of over 0.2 eV (0.87 on average) were 58% off, and 86% had the right sign. So rev-vdW-DF2 missed our pass mark (0.2 eV and 25%, with differences under 50% off and 85% right in sign). RPBE met it. Trends between faces are barely tested. No measured case had a halogen, a precursor or a large ligand, or was on Mo or a silicide.", "In all 26 whole reactions that were checked against tabulated enthalpies (of metal halides, carbonyls and RuO₄), all four methods put the way from the gaseous precursor to the film too far uphill, by a mean 1.6 to 1.9 eV a molecule (47% to 57% of the mean size). Their spread doesn't show this error, and how it's shared among the steps is unknown.", "A random 162 steps were searched again on PET-MAD alone, about three times as hard and from another seed. In rev-vdW-DF2 its top was over 0.1 eV lower (about 14% of a typical barrier) in 24, and that much higher in 11. Only 10 of the lower ones were converged saddles that lead to the products, and those were at most 0.5 eV lower.", "As a test of the program alone, VASP made r²SCAN+rVV10 single points on the same structures for 1099 steps of smaller fragments without spin. Its barriers differed from our DFT code's by a mean 0.004 eV (0.6% of their mean size), and by at most 0.03."], "outcome": "On the lowest proposed path DFT couldn't converge this step's saddle, so the barrier is only an estimate, which may be too high or too low. The top is no stationary point: DFT relaxed it with its reacting coordinates held where PET-MAD's path was highest, and with springs on any other bond within the adsorbate that was about to part. Its distances from the slab were held too, as a first relaxation slid away from that point or was otherwise unsound. ", "reaction_energy_eV": {"rev-vdW-DF2": -1.39, "r²SCAN+rVV10": -1.45, "optB88-vdW": -1.23, "RPBE": -1.18, "range": "0.27 eV, 21% of their mean size (0.22 eV without RPBE)", "signs": "agree"}, "in_rev-vdW-DF2": {"apart": {"TaCp(CO)4*": "Ta to 1 N and 2 Ta; C to 2 Ta; C to 1 Ta; C to 3 Ta; O to 2 Ta; O to 1 Ta", "H*": "H to 2 Ta", "Ta(CO)4*": "Ta to 2 N and 4 Ta; C to 2 Ta (×2); O to 1 Ta; O to 2 Ta", "CpH*": "C to 2 Ta; C to 3 Ta; H to 1 Ta; C to 1 Ta (×2)"}, "at_the_top": {"bonds_to_the_slab_Å": {"Ta1–N(s)": [2.09], "Ta1–Ta(s)": [3.15, 3.47], "C4–Ta(s)": [2.33], "C14–Ta(s)": [2.17, 2.31], "O15–Ta(s)": [2.06], "C18–Ta(s)": [2.53], "O19–Ta(s)": [2.14], "H20–Ta(s)": [1.91, 1.92]}, "own_bonds_Å": {"C2–C4": 1.45, "C4–C6": 1.45, "C6–C8": 1.41, "C2–C10": 1.38, "C8–C10": 1.43, "Ta1–C12": 2.1, "C12–O13": 1.16, "Ta1–C14": 2.32, "C14–O15": 1.32, "Ta1–C16": 2.09, "C16–O17": 1.16, "Ta1–C18": 1.93, "C18–O19": 1.25}, "bader_charge_e": -2.02, "bader_charges_e": {"Ta1": 1.84, "C2": -0.06, "C4": -0.35, "C6": -0.14, "C8": -0.12, "C10": -0.04, "C12": 0.79, "O13": -1.1, "C14": -0.19, "O15": -1.12, "C16": 0.74, "O17": -1.1, "C18": 0.21, "O19": -1.17}, "work_function_eV": {"clean": 4.27, "with_it": 4.76}, "d_band_centre_of_the_bonded_atoms_when_clean_eV": 0.91, "largest_move_of_a_slab_atom_Å": 0.2, "wavenumbers_cm-1": "16 29 33 45 59 63 71 75 95 109 117 121 145 166 273 290 299 357 386 395 399 404 425 435 454 475 509 538 547 574 608 722 739 744 772 803 820 839 888 984 1007 1043 1063 1107 1172 1229 1286 1301 1359 1391 1440 1462 1480 1917 1962 3020 3094 3111 3112 3142", "structure_Å": "Ta1 0.00 0.00 1.74; C2 0.66 -4.22 2.21; H3 1.47 -4.92 2.00; C4 -0.62 -4.20 1.54; H5 -1.14 -5.12 1.24; C6 -1.38 -3.12 2.14; H7 -2.44 -2.93 1.99; C8 -0.59 -2.57 3.15; H9 -0.94 -1.85 3.90; C10 0.68 -3.23 3.17; H11 1.51 -2.98 3.83; C12 -1.28 0.96 3.11; O13 -2.01 1.57 3.77; C14 -2.09 -0.10 0.74; O15 -3.32 -0.25 1.18; C16 1.31 -0.19 3.36; O17 2.02 -0.24 4.28; C18 0.87 1.73 1.70; O19 1.40 2.86 1.67; H20 1.52 -3.42 0.29; Ta(s) -1.11 -0.20 -1.19; Ta(s) 2.16 -0.68 -0.88; N(s) 0.43 -1.11 0.03; Ta(s) -0.22 -3.00 -0.41; Ta(s) -3.79 0.84 -0.51; Ta(s) 1.81 2.72 -0.42; Ta(s) 2.54 -3.91 -1.25"}}, "notes": ["Whatever has over nine atoms other than H is in a wider cell than the rest. Each energy is taken against its own cell's clean slab."], "run_times": ["a search for a fragment's poses with the learned potential PET-MAD (187 atoms): 2,506 s on 16 vCPUs (AMD EPYC).", "a search for a step's saddles with the learned potential PET-MAD (188 atoms): 8,996 s on 16 vCPUs (AMD EPYC).", "rev-vdW-DF2 search for a saddle and its ends in our DFT code, with the learned potential PET-MAD choosing the steps, 2 runs (188 atoms): 3,456 to 38,303 s each on 16 vCPUs (Intel Xeon).", "rev-vdW-DF2 relaxation of a slab in our DFT code (168 atoms): 202 s on 16 vCPUs (Intel Xeon).", "a run of our DFT code that needed more memory, 2 runs (168 to 188 atoms): 312 to 832 s each on 16 vCPUs (AMD EPYC, Intel Xeon).", "rev-vdW-DF2 single point on a slab in our DFT code, with a search for lower electronic states, 2 runs (168 to 188 atoms): 523 to 890 s each on 32 vCPUs (AMD EPYC).", "r²SCAN+rVV10 single point on a slab in our DFT code, with a search for lower electronic states, 2 runs (168 to 188 atoms): 671 to 1,000 s each on 16 vCPUs (Intel Xeon).", "optB88-vdW single point on a slab in our DFT code, with a search for lower electronic states, 2 runs (168 to 188 atoms): 208 to 496 s each on 16 vCPUs (AMD EPYC, Intel Xeon).", "RPBE single point on a slab in our DFT code, with a search for lower electronic states, 2 runs (168 to 188 atoms): 184 to 431 s each on 16 vCPUs (AMD EPYC, Intel Xeon).", "rev-vdW-DF2 single point on a slab in our DFT code, with a search for lower electronic states (168 atoms): 192 s on 16 vCPUs (AMD EPYC).", "searches for saddles and their ends with a learned potential, and not DFT (188 atoms): 45 s on one shared H100.", "rev-vdW-DF2 relaxation of a held top in our DFT code, with the learned potential PET-MAD choosing the steps (188 atoms): 904 s on 16 vCPUs (Intel Xeon).", "rev-vdW-DF2 force constants of an adsorbate by finite differences in our DFT code, 4 runs (188 atoms): 3,578 to 9,799 s each on 16 vCPUs (Intel Xeon)."]}